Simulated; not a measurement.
{"formula": "Er3Pt", "space_group": "Pnma", "property": "magnetic moments under pressure", "method": {"name": "r²SCAN, from cells of slightly less and more volume with the shape and atoms relaxed, at 0 K", "program": "our DFT code", "known_error": "In our tests of r²SCAN on three strongly magnetic metals, the net moment's fall with pressure was within 12% of the measured one in two of them, but three times too small in YFe₂, and in 29 crystals whose d ln m/d ln V was 1 or more, another meta-GGA found no magnetic order in half, and typically differed by a factor of two in the rest; none of those tests used our PAW files with 4f in the core."}, "notes": ["The values leave out spin–orbit coupling.", "The remaining notes are on the crystal's structure and ground state.", "Er is calculated as trivalent, with its 4f electrons held in the core, so their moment and levels are left out. Its PAW file is pslibrary's, regenerated with an added f projector that was set by agreement with VASP.", "The ground state's values with spin–orbit coupling are our DFT code's without it, plus the changes that VASP finds in r²SCAN, since our DFT code can't add it with our PAW files that hold 4f electrons in the core."], "caution": "Some of these results are doubtful; see the notes after them.", "values": {"log_moment_slope_with_log_volume": null, "hydrostatic_bulk_modulus_GPa": 60.9}, "structure": {"cell": {"a": 6.964, "b": 9.492, "c": 6.385}, "sites": [["Er", "4c", 0.0266, 0.25, 0.1316], ["Er", "8d", 0.176, 0.0618, 0.6808], ["Pt", "4c", 0.3856, 0.25, 0.95]], "relaxed_in": "r²SCAN", "starting_structure": "a calculated one from the Materials Project"}, "ground_state": {"method": "r²SCAN", "program": "our DFT code", "energy_above_hull_meV_per_atom": 6, "magnetic_order_without_4f_moments": "ferromagnetic", "kind_of_order_is_decided_in_this_method": false}, "notes_on_the_results": {"notes": ["With 2% less and more volume (steps of 0.02 in ln V), and the shape and atoms relaxed, in the same magnetic order, the pressure changes by +1.27 and −1.17 GPa, which is a bulk modulus of 60.9 GPa. Each 1% of volume changes a by 0.27%, b by 0.50% and c by 0.23%.", "Its elastic constants didn't settle whether the structure is mechanically stable, and these results are for it with its symmetry kept.", "The remaining notes are on the crystal's structure and ground state.", "The magnetic order is undecided, since the lowest states are too close to rank with confidence. DFT often gives a metal weak moments, outside its 4f shells, that the real one lacks, so this one's may not be real. In the real crystal, ordered 4f spins can induce such weak moments, and set their order.", "Its lanthanide's own metal may have a lower magnetic order or stacking than we have counted, which could raise the energy above the hull slightly."]}, "run_times": {"this_property": ["Our DFT code, r²SCAN relaxation in a fixed cell, 6 runs (16 atoms, 240 k-points, spin-polarised): from 89 s (2 steps) to 3.4 min (4 steps) on 16 vCPUs (AMD EPYC), summing to 16 min."]}}